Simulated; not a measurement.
{"material": "amorphous Al₄₈Hf₄₂Si₅Zr₅ oxynitride with 33% N", "nominal_atomic_percent": {"Al": 19.12, "Hf": 16.73, "N": 19.86, "O": 40.31, "Si": 1.99, "Zr": 1.99}, "how_its_cells_were_made": "The learned potential PET-MAD-S 1.6 cooled 6 melts of about 99 atoms (starting temperature 4000 to 4500 K) at 89 to 98 K/ps, with its pressure corrected to DFT's, to 45% of their starting temperature, and then to 300 K in a few ps. VASP, in r²SCAN+rVV10 without spin, then relaxed each glass's atoms and volume at 0 K. Springs kept the hot anions from pairing. So fast a quench leaves more disorder than a real glass has, and the composition may really crystallise or unmix.", "cell": "Number 4 of 6. One cell's values scatter about the glass's.", "atoms_in_the_cell": {"Al": 18, "Hf": 17, "N": 20, "O": 39, "Si": 2, "Zr": 2}, "structure": {"method": "A learned potential's quench, last relaxed in r²SCAN+rVV10 by our DFT code.", "cubic_cell_side_angstrom": 10.449, "positions_angstrom": {"Al": [[6.98, 8.77, 7.34], [1.11, 6.61, 4.44], [1.63, 9.7, 8.91], [6.97, 6.38, 8.99], [4.28, 0.39, 7.88], [6.89, 1.29, 6.52], [7.34, 3.84, 2.09], [6.93, 6.69, 2.36], [3.94, 5.57, 3.47], [8.58, 7.15, 4.99], [0.35, 1.53, 5.69], [2.62, 0.82, 0.42], [10.33, 9.0, 2.95], [5.53, 10.23, 4.78], [2.0, 3.64, 0.94], [1.94, 0.92, 3.18], [4.24, 2.7, 9.29], [4.87, 5.2, 0.52]], "Hf": [[9.98, 1.61, 0.39], [4.33, 5.35, 7.42], [3.88, 2.34, 5.25], [0.97, 6.91, 8.01], [7.04, 0.26, 9.41], [7.03, 3.37, 8.7], [0.18, 3.59, 3.13], [4.4, 8.42, 9.65], [9.26, 8.38, 10.18], [1.75, 9.58, 5.62], [3.5, 8.81, 2.89], [9.7, 4.14, 6.04], [8.25, 1.58, 3.52], [6.51, 4.95, 5.32], [4.69, 2.3, 2.17], [9.48, 4.84, 0.33], [1.36, 3.61, 8.31]], "N": [[10.33, 10.28, 5.96], [1.2, 2.18, 2.07], [7.93, 4.96, 9.55], [0.99, 0.37, 10.21], [9.66, 2.51, 4.64], [9.0, 3.0, 1.86], [7.67, 8.04, 8.95], [3.41, 2.49, 0.42], [10.39, 8.84, 8.34], [5.67, 1.68, 8.84], [2.49, 6.82, 3.16], [0.56, 4.9, 4.74], [7.91, 10.44, 7.51], [2.05, 1.38, 5.0], [0.51, 3.41, 10.1], [1.53, 9.59, 3.49], [5.06, 0.88, 6.29], [5.53, 9.12, 3.22], [4.64, 6.14, 5.2], [3.86, 3.68, 3.44]], "O": [[7.8, 7.95, 1.47], [5.82, 9.62, 0.29], [10.0, 7.55, 4.01], [5.85, 3.75, 1.13], [3.06, 5.18, 0.62], [8.28, 2.07, 9.58], [6.36, 5.73, 7.41], [8.64, 10.26, 0.22], [6.99, 3.61, 3.84], [3.67, 8.8, 5.08], [3.08, 2.57, 7.95], [3.3, 0.38, 2.02], [0.77, 5.01, 1.73], [4.99, 4.3, 9.17], [7.15, 6.67, 4.09], [5.51, 9.49, 8.26], [2.46, 5.38, 8.16], [4.19, 7.43, 7.42], [5.24, 6.04, 2.18], [9.02, 10.26, 2.87], [0.22, 2.57, 7.11], [0.21, 8.21, 1.4], [2.6, 10.1, 7.39], [0.04, 5.13, 7.64], [2.27, 7.94, 9.3], [7.18, 0.62, 4.87], [5.41, 6.63, 9.95], [6.01, 8.59, 5.86], [3.49, 10.33, 9.58], [4.71, 1.18, 3.86], [1.35, 7.49, 6.06], [8.39, 5.59, 5.83], [3.46, 8.11, 1.02], [4.93, 3.83, 6.25], [8.55, 8.27, 6.34], [6.69, 1.39, 2.09], [7.51, 3.03, 6.74], [8.06, 5.42, 1.83], [0.03, 6.5, 9.99]], "Si": [[9.38, 9.55, 7.09], [4.62, 7.71, 5.84]], "Zr": [[1.78, 6.84, 1.07], [6.91, 9.71, 1.95]]}}, "density": {"method": "The volume that VASP's r²SCAN+rVV10 gave after the learned potential's quench.", "known_error": "It was 4% from the measured density (root mean square) in 45 oxide glasses and dense films.", "g_per_cm3": 6.79}, "thermal_conductivity": {"method": "Calculated by the harmonic theory of Allen and Feldman, in r²SCAN+rVV10 without spin, by our plane-wave PAW DFT code. That relaxed the cell's atoms again at its volume, to 0.003 eV/Å, and found its force constants by perturbation theory, at 500 eV and Γ. They were interpolated to 4×4×4 wavevectors, with the long-ranged forces of the Born charges. A mode's diffusivity sums its couplings to the others by the heat flux, and we gave that sum's delta function a Gaussian's standard deviation of 1.4 meV, which is four spacings of the lower half of the modes. The modes have Bose–Einstein statistics, and the structure is frozen at every temperature. Anharmonicity, the long free paths of sound waves, any electrons' heat and a film's interfaces are left out.", "known_error": "It usually reads low, and it failed its check on films. For about 55 bulk oxide glasses at room temperature, it gave a median 0.8 of the measured value, and 0.65 to 1.1 for eight in ten. About a quarter of those were measured as diffusivities, which we multiplied by our own heat capacities. For 19 oxide and nitride films the median was 0.8 too, but that range was 0.5 to 1.6, and it predicted the changes between one laboratory's films no better than assuming none. In–Zn and In–Ga–Zn oxides read 0.45 to 0.75, and no oxide of Hf or Zr could be checked. Other temperatures are nearly unchecked, and the cold values can be much lower still, as Si₃N₄'s was at 100 K.", "at_300_k_w_per_m_k": 0.841, "along_x_y_and_z_at_300_k_w_per_m_k": [0.827, 0.841, 0.854], "by_temperature_w_per_m_k": {"100 K": 0.343, "150 K": 0.515, "200 K": 0.654, "250 K": 0.761, "300 K": 0.841, "400 K": 0.945, "500 K": 1.01, "600 K": 1.04}}, "dielectric_response": {"method": "Perturbation theory in r²SCAN+rVV10 by our DFT code, on a shifted 2×2×2 mesh, with the ions' part from the harmonic modes at Γ. One soft mode can dominate that part in a cell.", "known_error": "These weren't themselves checked against measurements. In 356 oxide cells both constants were a median 2% above those of a method in VASP, whose static constant erred by about 25% against measured oxides. That one was 1.6 to 1.8 times too high for five of nine films with much La or Zr, and only 0.4 to 0.6 of the four highest measured constants, those of Nb₂O₅, SrTa₂O₆, LaLuO₃ and a bismuth borate.", "electronic_dielectric_constant": 4.5, "static_dielectric_constant": 16.6, "mean_born_charges_e": {"Al": 2.9, "Hf": 4.71, "N": -2.78, "O": -2.39, "Si": 3.46, "Zr": 4.87}}, "run_times": ["r²SCAN+rVV10 relaxation, perturbation theory with a field and Allen–Feldman sums in our DFT code (98 atoms): 580 s on 16 vCPUs (AMD EPYC)."]}